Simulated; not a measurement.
{"formula": "Be2TeSe", "space_group": "I-42d", "property": "orbital make-up of the electronic states", "method": {"name": "r²SCAN, with Löwdin's projections of the states", "program": "our DFT code", "known_error": "In our tests on 61 crystals, our DFT code and VASP agreed within 0.05 eV on a centre and 1 point on a share nine times in ten, but another choice of orbitals often changes a share by 10 to 60% of itself, and typically moves a centre by 0.1 eV, or by 0.3 for an early metal's d and 0.7 for a metal's p."}, "notes": ["Our DFT code projects the states on free atoms' orbitals, made orthogonal by Löwdin's method, and our own script averages over energy, so counts and shares are approximate.", "A shell's centre is the mean energy of the middle 80% of its filled states, over all its element's atoms, and its marks are the means around their 10% and 90% points. Its count includes its share of the bonds, so a formally empty shell has one too.", "Energies are from the valence-band top, and states are counted down to −17 eV. A shell may have gaps between its marks, so its centre is a mean and needn't be a level. Weight in a distant band can pull a mark far out, and the centre too.", "The shares of the highest filled and the lowest empty state are means over any states that are degenerate with them. Those within 0.3 eV can differ, since a flatter band nearby can outweigh that state.", "These states are calculated without spin–orbit coupling, which would split Se 4p and Te 5p.", "The remaining notes are on the crystal's structure and ground state.", "The gap in r²SCAN is typically 20 to 30% too narrow, by our tests.", "With spin–orbit coupling a gap in r²SCAN is usually too narrow, so it needn't be nearer the real one than the gap without."], "caution": "Some of these results are doubtful; see the notes after them.", "values": {"filled_shells": {"Te 5s": {"electrons_per_atom": 1.4, "centre_eV": -10.97, "lower_mark_eV": -11.4, "upper_mark_eV": -8.4}, "Te 5p": {"electrons_per_atom": 4.1, "centre_eV": -2.45, "lower_mark_eV": -5.0, "upper_mark_eV": -0.7}, "Se 4p": {"electrons_per_atom": 4.3, "centre_eV": -3.33, "lower_mark_eV": -5.1, "upper_mark_eV": -1.3}}, "shares_within_0.3_eV_of_the_valence_band_top_percent": {"Te 5p": 51, "Se 4p": 33, "the rest": 15}, "shares_within_0.3_eV_of_the_conduction_band_bottom_percent": {"Te 5s": 10, "Te 5p": 1, "Se 4p": 1, "the rest": 88}, "shares_of_the_highest_filled_state_percent": {"Te 5p": 53, "Se 4p": 33, "the rest": 14}, "shares_of_the_lowest_empty_state_percent": {"Te 5s": 12, "the rest": 88}}, "structure": {"cell": {"a": 5.412, "c": 10.811}, "sites": [["Be", "8d", 0.2779, 0.25, 0.125], ["Te", "4a", 0, 0, 0], ["Se", "4b", 0, 0, 0.5]], "relaxed_in": "r²SCAN", "starting_structure": "a calculated one from the Alexandria database"}, "ground_state": {"method": "r²SCAN", "program": "our DFT code", "energy_above_hull_meV_per_atom": 28, "magnetic_order": "none"}, "notes_on_the_results": {"notes": ["The rest of the states lies in shells that aren't named, such as most elements' outer s, or in no orbital, as between the atoms. At the conduction-band bottom it is so large that the named shells are a poor description."]}, "run_times": {"this_property": ["Our DFT code, r²SCAN single point with density of states (8 atoms, 5×5×5 k-mesh, 12×12×12 k-mesh for the density of states): 10 s on 16 vCPUs (AMD EPYC)."]}}